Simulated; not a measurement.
{"formula": "Sr2CoN", "space_group": "P4/mmm", "property": "magnetic ordering temperature, exchange couplings and magnons", "method": {"name": "r²SCAN linear response, with a classical Monte Carlo", "program": "The DFT code and UppASD 6.0.2"}, "notes": ["The spins are turned slightly, with all the electrons free to relax, and the energy is mapped on E = −Σ J e·e over pairs of unit vectors, so a positive J favours parallel spins.", "The Curie–Weiss temperature is much rougher than an ordering temperature, and can have the wrong sign where couplings compete.", "A coupling's neighbours are the number of such pairs that an atom of its first site has, on average.", "The remaining notes are on the crystal's structure and ground state.", "Without a U, r²SCAN+rVV10 may turn an insulating nitride with moments into a metal: in our tests HSE06 opened a gap of over 0.3 eV in 12 of 40 such metals.", "r²SCAN+rVV10 can give a metal moments that are too large, or that the real one lacks, and can choose the wrong order.", "r²SCAN puts the magnetic metals Cr, Fe and Co too low in energy beside many of their compounds, so this crystal's energy above the hull may be too high."], "caution": "Some of these results are doubtful; see the notes after them.", "structure": {"cell": {"a": 5.308, "c": 3.552}, "sites": [["Sr", "2e", 0, 0.5, 0.5], ["Co", "1a", 0, 0, 0], ["N", "1b", 0, 0, 0.5]], "relaxed_in": "r²SCAN+rVV10", "starting_structure": "a calculated one from the Alexandria database"}, "values": {"neel_temperature_K": 245, "mean_field_temperature_K": 733, "curie_weiss_temperature_K": -803, "model_keeps_the_order": true, "magnon_bandwidth_meV": 409, "fastest_magnon_speed_km_per_s": 230, "mean_spins_with_what_they_induce_μB": {"Co": 1.02}, "chief_couplings": [{"pair": "Co–Co", "distance_Å": 3.55, "neighbours": 2, "spins": "opposed", "J_meV": -85.7}, {"pair": "Co–Co", "distance_Å": 5.31, "neighbours": 2, "spins": "opposed", "J_meV": -1.6}, {"pair": "Co–Co", "distance_Å": 5.31, "neighbours": 2, "spins": "parallel", "J_meV": 0.1}, {"pair": "Co–Co", "distance_Å": 6.39, "neighbours": 8, "spins": "half opposed", "J_meV": -2.8}, {"pair": "Co–Co", "distance_Å": 7.1, "neighbours": 2, "spins": "parallel", "J_meV": 4.1}, {"pair": "Co–Co", "distance_Å": 8.87, "neighbours": 4, "spins": "parallel", "J_meV": -2.0}, {"pair": "Co–Co", "distance_Å": 8.87, "neighbours": 4, "spins": "opposed", "J_meV": -1.1}]}, "ground_state": {"method": "r²SCAN+rVV10", "program": "dft", "energy_above_hull_meV_per_atom": 103, "magnetic_order": "antiferromagnetic"}, "notes_on_the_results": {"notes": ["In this calculation it is a metal.", "All of one atom's couplings add up to: Co +190 meV. In such a sum each counts as positive where it favours this order. The model fades them out between 12 and 24 Å, and each sum is of the faded ones, though the chief couplings are given whole. In the model, parallel spins lie 199 meV per spin above this order, with the structure held.", "In the model this order is stable against every small turn, so no spiral, canting or other order lies lower.", "Moments this small change their size as they turn, which the model leaves out, so the temperatures may be wrong by a factor of two or more.", "The magnons are from linear spin-wave theory without anisotropy. The long waves' speed in the slowest direction couldn't be settled. The higher magnons would be broadened by the electrons' spin flips. The model holds these small moments at a fixed size, so its magnons may be far off.", "The response is on a k-mesh of 512 points, with a smearing of 0.1 eV.", "A metal's distant couplings converge slowly. In our test on 142 metals of up to 16 atoms, by the force theorem, a k-mesh 1.5 times as fine, with the couplings faded out by 36 Å, changed the mean-field temperature by a median 1%. It changed those stiffnesses and magnon speeds that we would give as values by a median 3%, and one in ten by over 14%, and it reversed the order's stability against small turns in 9 of the metals."]}, "run_times": {"this_property": ["r²SCAN single point (8 atoms, 72 k-points, spin-polarised, light settings): 9 s on 4 vCPUs (AMD EPYC).", "r²SCAN single point with exchange couplings (8 atoms, 512 k-points, spin-polarised): 13 min on 8 vCPUs (Intel Xeon).", "UppASD, classical Heisenberg Monte Carlo temperature scan with the model's ground state and spin waves (2 spins and 592 couplings per cell, supercells of some thousands of spins): 4.3 min on 2 vCPUs (Intel Xeon).", "Together these used 1.9 vCPU-hours."]}}